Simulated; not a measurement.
{"material": "amorphous Si₃₉N₃₆C₂₅ at 3.017 g/cm³", "nominal_atomic_percent": {"C": 25.0, "N": 36.0, "Si": 39.0}, "how_its_cells_were_made": "Learned potentials (NEPs) cooled 6 melts of about 100 atoms (starting temperature 4200 to 5200 K) at 10 to 42 K/ps, at the stated density. Of several coolings of each, the amorphous one of lowest energy was annealed by the learned potential PET-MAD. The amorphous ones were 6 from NEP89. VASP, in r²SCAN+rVV10 without spin, then relaxed each glass's atoms at 0 K. Springs hindered gas molecules from forming while it was hot. The density is an input. So fast a quench leaves far more dangling bonds than a real film has, and the composition may really crystallise or unmix.", "cell": "Number 1 of 6. One cell's values scatter about the glass's.", "atoms_in_the_cell": {"C": 25, "N": 36, "Si": 39}, "structure": {"method": "A learned potential's quench, last relaxed in r²SCAN+rVV10 by our DFT code.", "cubic_cell_side_angstrom": 10.15, "positions_angstrom": {"C": [[4.89, 5.06, 7.31], [6.02, 2.86, 7.56], [8.65, 3.56, 4.28], [8.09, 3.81, 5.49], [5.92, 0.21, 9.49], [3.52, 5.15, 5.34], [0.76, 8.44, 3.01], [4.8, 2.25, 7.03], [10.06, 9.76, 5.52], [1.6, 8.32, 1.81], [2.51, 5.23, 3.17], [5.93, 4.34, 7.85], [2.1, 7.04, 1.71], [4.03, 4.41, 6.38], [0.76, 8.66, 6.17], [5.29, 9.74, 8.43], [9.81, 4.32, 3.7], [4.47, 6.47, 7.46], [6.67, 9.23, 3.27], [1.73, 3.54, 1.03], [2.52, 4.7, 4.49], [3.83, 3.01, 6.48], [0.64, 6.96, 3.54], [1.68, 6.24, 2.77], [7.96, 9.2, 2.86]], "N": [[6.29, 9.68, 0.57], [8.82, 4.42, 8.35], [4.12, 2.56, 2.47], [7.37, 9.06, 6.06], [8.45, 7.86, 0.26], [0.45, 5.08, 6.38], [2.44, 0.82, 0.82], [1.21, 9.37, 9.24], [2.51, 2.92, 8.74], [2.63, 0.62, 7.13], [2.37, 0.71, 3.97], [7.08, 1.36, 4.9], [5.17, 7.19, 2.09], [7.36, 2.03, 2.2], [6.01, 6.75, 4.86], [5.78, 3.04, 0.34], [9.71, 5.37, 0.73], [3.34, 7.99, 4.64], [5.81, 4.6, 2.4], [4.16, 9.88, 2.64], [0.24, 1.73, 9.03], [8.49, 1.61, 7.21], [7.29, 6.95, 7.79], [6.99, 5.65, 0.08], [3.99, 5.13, 0.46], [4.8, 10.0, 5.49], [9.85, 6.86, 8.27], [1.01, 2.5, 5.85], [3.79, 8.23, 0.08], [3.01, 8.26, 7.74], [9.76, 1.19, 3.54], [1.82, 5.61, 8.97], [9.07, 0.45, 0.69], [8.89, 9.44, 8.27], [7.91, 6.34, 2.74], [8.71, 6.51, 5.56]], "Si": [[3.64, 9.67, 4.28], [0.09, 5.51, 9.22], [2.62, 4.34, 9.7], [5.84, 2.85, 2.07], [8.73, 2.21, 1.02], [0.87, 1.13, 4.81], [8.54, 7.85, 8.68], [8.28, 6.32, 1.05], [1.65, 7.98, 4.69], [1.67, 2.08, 10.02], [3.78, 6.84, 1.09], [8.74, 2.51, 8.82], [3.23, 4.0, 2.05], [3.17, 1.09, 2.39], [6.41, 9.92, 4.94], [0.04, 3.95, 1.77], [6.2, 6.18, 3.13], [2.57, 6.59, 7.62], [0.97, 4.07, 5.1], [2.32, 9.27, 0.41], [5.41, 8.96, 1.93], [7.3, 2.39, 6.28], [8.92, 4.96, 6.56], [7.26, 7.33, 6.04], [6.44, 2.03, 9.24], [9.22, 6.09, 3.89], [7.22, 5.37, 8.55], [1.8, 9.35, 7.58], [9.58, 9.58, 3.67], [4.47, 8.11, 8.57], [4.35, 6.8, 5.46], [0.49, 6.84, 6.69], [7.96, 9.34, 1.03], [8.19, 1.92, 3.68], [9.92, 0.12, 9.39], [5.7, 4.7, 0.62], [4.4, 0.48, 7.05], [8.65, 10.11, 6.72], [2.28, 2.31, 7.07]]}}, "density": {"method": "It's an input.", "g_per_cm3": 3.02}, "pressure": {"method": "The static pressure at that density, in r²SCAN+rVV10 by our DFT code.", "known_error": "It was within 1.5 GPa of VASP's in 19 films. It depends on the quench, and isn't a prediction of a deposited film's stress.", "gpa": 3.2}, "thermal_conductivity": {"method": "Calculated by the harmonic theory of Allen and Feldman, in r²SCAN+rVV10 without spin, by our plane-wave PAW DFT code. That relaxed the cell's atoms again at its volume, to 0.003 eV/Å, and found its force constants by perturbation theory, at 500 eV and the k-point (¼, ¼, ¼). They were interpolated to 4×4×4 wavevectors, with the long-ranged forces of the Born charges. A mode's diffusivity sums its couplings to the others by the heat flux, and we gave that sum's delta function a Gaussian's standard deviation of 1.9 meV, which is four spacings of the lower half of the modes. The modes have Bose–Einstein statistics, and the structure is frozen at every temperature. Anharmonicity, the long free paths of sound waves, any electrons' heat and a film's interfaces are left out.", "known_error": "It failed its check, and can read far too low. For 17 films of silicon nitride, silicon and carbon at room temperature, it gave a median 0.7 of the measured value, and 0.4 to 1.0 for eight in ten. It told them apart no better than one constant does. Hydrogenated silicon came out at a third of the measured value, and a bulk diamond-like carbon at under a tenth. Three carbon films read 0.8 to 1.5 at room temperature, and 0.4 to 0.9 at 100 K.", "cautions": ["Some of these results are doubtful; see the notes after them."], "at_300_k_w_per_m_k": 1.45, "along_x_y_and_z_at_300_k_w_per_m_k": [1.34, 1.58, 1.44], "by_temperature_w_per_m_k": {"100 K": 0.525, "150 K": 0.865, "200 K": 1.13, "250 K": 1.32, "300 K": 1.45, "400 K": 1.63, "500 K": 1.74, "600 K": 1.8}, "notes_on_the_results": {"cautions": ["In this cell, halving or doubling the Gaussian changes the value at 100 K by 22%."]}}, "dielectric_response": {"method": "Perturbation theory in r²SCAN+rVV10 by our DFT code, on a shifted 2×2×2 mesh, with the ions' part from the harmonic modes at Γ. One soft mode can dominate that part in a cell.", "known_error": "These weren't checked against measurements, and defect levels in a quenched cell's gap can inflate them. In 16 cells the electronic constant was a median 7% above that of a method in VASP, and the static one 11%.", "electronic_dielectric_constant": 6.94, "static_dielectric_constant": 12.3, "mean_born_charges_e": {"C": -1.04, "N": -2.72, "Si": 3.18}}, "run_times": ["r²SCAN+rVV10 relaxation, perturbation theory with a field and Allen–Feldman sums in our DFT code (100 atoms): 583 s on 16 vCPUs (AMD EPYC)."]}